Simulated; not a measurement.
{"formula": "ScPd4In", "space_group": "C2/m", "property": "orbital make-up of the electronic states", "method": {"name": "r²SCAN, with Löwdin's projections of the states", "program": "our DFT code", "known_error": "In our tests on 61 crystals, our DFT code and VASP agreed within 0.05 eV on a centre and 1 point on a share nine times in ten, but another choice of orbitals often changes a share by 10 to 60% of itself, and typically moves a centre by 0.1 eV, or by 0.3 for an early metal's d and 0.7 for a metal's p."}, "notes": ["Our DFT code projects the states on free atoms' orbitals, made orthogonal by Löwdin's method, and our own script averages over energy, so counts and shares are approximate.", "A shell's centre is the mean energy of the middle 80% of its filled states, over all its element's atoms, and its marks are the means around their 10% and 90% points. Its count includes its share of the bonds, so a formally empty shell has one too.", "Energies are from the Fermi level, and states are counted down to −12 eV, or −17 for Sc 3d, In 5s and In 5p. A shell may have gaps between its marks, so its centre is a mean and needn't be a level. Weight in a distant band can pull a mark far out, and the centre too.", "Densities of states are of both spins, and are converged to about 5%, except beside narrow peaks and in dips. Those at the Fermi level are averaged over about 0.1 eV, so beside a steep edge they take in its tail.", "The rest of the states lies in shells that aren't named, such as most elements' outer s, or in no orbital, as between the atoms. Most metals' empty p shells aren't projected on, so their neighbours' counts and shares take in part of that weight.", "The d shell of Sc is wide enough to take in part of the neighbours' states, so its weight in the filled states and at the Fermi level can be too high.", "These states are calculated without spin–orbit coupling, which would split In 5p."], "structure": {"cell": {"a": 9.417, "b": 3.715, "c": 6.013, "beta": 110.37}, "sites": [["Sc", "2a", 0, 0, 0], ["Pd", "4i", 0.335, 0, 0.1678], ["Pd", "4i", 0.339, 0, 0.6739], ["In", "2c", 0, 0, 0.5]], "relaxed_in": "r²SCAN", "starting_structure": "a calculated one from the Alexandria database"}, "values": {"filled_shells": {"Sc 3d": {"electrons_per_atom": 1.7, "centre_eV": -2.7, "lower_mark_eV": -4.7, "upper_mark_eV": -0.4}, "Pd 4d": {"electrons_per_atom": 9.4, "centre_eV": -2.93, "lower_mark_eV": -4.5, "upper_mark_eV": -1.4}, "In 5s": {"electrons_per_atom": 1.1, "centre_eV": -6.44, "lower_mark_eV": -8.0, "upper_mark_eV": -1.7}, "In 5p": {"electrons_per_atom": 2.2, "centre_eV": -3.39, "lower_mark_eV": -5.5, "upper_mark_eV": -0.6}}, "states_at_the_fermi_level_per_eV_per_atom": 0.35, "mean_states_per_eV_per_atom_in_ranges_from_the_fermi_level": {"−1.5 to 0 eV": 0.76, "−0.3 to 0 eV": 0.35, "0 to 0.3 eV": 0.37, "0 to 1.5 eV": 0.44}, "shares_at_the_fermi_level_percent": {"Pd 4d": 31, "Sc 3d": 22, "In 5p": 20, "In 5s": 3, "the rest": 24}, "states_at_the_fermi_level_per_eV_per_atom_of_its_element": {"Sc 3d": 0.46, "Pd 4d": 0.16, "In 5s": 0.073, "In 5p": 0.42}}, "ground_state": {"method": "r²SCAN", "program": "our DFT code", "energy_above_hull_meV_per_atom": 68, "magnetic_order": "none"}, "notes_on_the_results": {"notes": ["Within 1.5 eV of the Fermi level the density of states, per eV and atom and averaged over about 0.1 eV, is highest (1.99) at −1.35 eV. Within 1.5 eV of the Fermi level it is lowest (0.34) at −0.35 eV."]}, "run_times": {"this_property": ["Our DFT code, r²SCAN single point with density of states (6 atoms, 700 k-points, 4,332-point k-mesh for the density of states): 32 s on 16 vCPUs (AMD EPYC)."]}}